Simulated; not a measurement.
{"formula": "InAl3Te4", "space_group": "P6_3mc", "property": "Seebeck coefficient against doping and temperature", "of": {"carriers": "holes"}, "method": {"name": "Boltzmann equation at a constant relaxation time, on HSE06's bands with spin–orbit coupling, as our own script fitted them to its levels and r²SCAN's", "program": "The DFT code and BoltzTraP2 26.3.1", "known_error": "In our only tests with gaps over 1 eV in r²SCAN, on three oxides and TiCoSb, whose gaps reach 2.2 eV, it fell short of all 14 measured coefficients, typically by a third. Our checks add no k-points between the lines that a note describes, so a value can occasionally be off by several times what they show, above all where many bands cross near an edge, as in a supercell."}, "notes": ["Each mass is that of one parabolic band with as many holes and the same conductivity or Seebeck coefficient.", "The values without an axis are for grains of all orientations side by side.", "While one sign of carrier conducts, the coefficient depends on how the relaxation time changes with energy, and not on its length. The second set of values has scattering in proportion to the density of states, which in doped crystals missed measurements by more, nearly always falling short, and sometimes had the wrong sign.", "The highest power factor is sought among the dopings of 10¹⁷ to 10²¹ per cm³ that give the coefficient the carriers' own sign, and leave the Fermi level within 0.5 eV of the gap.", "Doping only moves the Fermi level in the static crystal's bands, which is crude at 10²¹ per cm³. Phonon drag and polarons are left out, and whether the crystal can be so doped or so heated isn't calculated.", "The remaining notes are on the crystal's structure and ground state.", "Without spin–orbit coupling, a narrow gap in r²SCAN+rVV10 of a compound of Sb, Te, Hg or Tl can be too wide as well as too narrow."], "values": {"net_doping_per_cm3": [1e+18, 1e+19, 1e+20, 1e+21], "seebeck_coefficient_microvolt_per_K": {"300 K": [398, 209, null, null], "600 K": [486, 290, null, 25], "900 K": [542, 348, 168, 45]}, "seebeck_coefficient_with_scattering_by_density_of_states_microvolt_per_K": {"300 K": [347, 160, null, null], "600 K": [431, 236, null, 4], "900 K": [482, 286, null, 12]}, "seebeck_coefficient_by_axis_microvolt_per_K": {"a": {"300 K": [407, 218, 81, null], "600 K": [517, 323, 158, 48], "900 K": [585, 393, 213, 70]}, "c": {"300 K": [396, 206, null, null], "600 K": [473, null, null, null], "900 K": [null, null, null, null]}}, "conductivity_over_relaxation_time_1e18_per_ohm_m_s": {"300 K": [0.078, 0.76, null, null], "600 K": [0.066, 0.65, null, null], "900 K": [null, null, null, null]}, "conductivity_over_relaxation_time_by_axis_1e18_per_ohm_m_s": {"a": {"300 K": [0.028, 0.28, 2.7, null], "600 K": [0.028, 0.28, 2.8, 31], "900 K": [0.029, 0.28, 2.9, 30]}, "c": {"300 K": [0.18, 1.7, null, null], "600 K": [0.14, null, null, null], "900 K": [null, null, null, null]}}, "undoped_seebeck_coefficient_microvolt_per_K": {"600 K": null, "900 K": null}, "undoped_seebeck_coefficient_with_scattering_by_density_of_states_microvolt_per_K": {"600 K": 742, "900 K": 483}, "undoped_seebeck_coefficient_by_axis_microvolt_per_K": {"a": {"600 K": -663, "900 K": -470}, "c": {"600 K": null, "900 K": null}}, "undoped_conductivity_over_relaxation_time_1e18_per_ohm_m_s": {"600 K": 3.2e-05, "900 K": 0.0034}, "undoped_conductivity_over_relaxation_time_by_axis_1e18_per_ohm_m_s": {"a": {"600 K": 2.8e-05, "900 K": 0.0032}, "c": {"600 K": null, "900 K": null}}, "undoped_carriers_of_each_sign_per_cm3": {"600 K": 260000000000000.0, "900 K": 3.1e+16}, "fermi_level_below_the_valence_band_top_eV": {"300 K": [-0.06, 0.01, 0.14, 0.5], "600 K": [-0.17, -0.05, 0.12, 0.49], "900 K": [-0.31, -0.13, 0.08, 0.49]}, "conductivity_mass_in_electron_masses": {"300 K": [0.36, 0.37, null, null], "600 K": [0.43, 0.44, null, null], "900 K": [null, null, null, null]}, "seebeck_mass_in_electron_masses": {"300 K": [0.48, 0.48, null, null], "600 K": [0.47, 0.47, null, 0.42], "900 K": [0.49, 0.5, 0.52, 0.5]}, "highest_power_factor_over_relaxation_time_1e10_W_per_m_K2_s": {"300 K": null, "600 K": null, "900 K": null}, "doping_at_that_power_factor_per_cm3": {"300 K": null, "600 K": null, "900 K": null}, "seebeck_coefficient_at_that_power_factor_microvolt_per_K": {"300 K": null, "600 K": null, "900 K": null}, "with_a_coefficient_of_at_least_100_microvolt_per_K": {"highest_power_factor_over_relaxation_time_1e10_W_per_m_K2_s": {"600 K": null}, "doping_at_that_power_factor_per_cm3": {"600 K": null}, "seebeck_coefficient_at_that_power_factor_microvolt_per_K": {"600 K": null}}, "gap_of_these_bands_eV": 1.27}, "structure": {"cell": {"a": 4.131, "c": 34.981}, "sites": [["In", "2a", 0, 0, 0], ["Al", "2a", 0, 0, 0.0758], ["Al", "2b", "1/3", "2/3", 0.2494], ["Al", "2b", "1/3", "2/3", 0.3227], ["Te", "2a", 0, 0, 0.2138], ["Te", "2a", 0, 0, 0.3581], ["Te", "2b", "1/3", "2/3", 0.1113], ["Te", "2b", "1/3", "2/3", 0.9576]], "relaxed_in": "r²SCAN+rVV10", "starting_structure": "a calculated one, made by putting other elements into a structure from the Materials Project or the Crystallography Open Database and relaxing it with the learned potential PET-OMat"}, "ground_state": {"method": "r²SCAN+rVV10", "program": "dft", "energy_above_hull_meV_per_atom": 15, "magnetic_order": "none"}, "notes_on_the_results": {"notes": ["The bands are r²SCAN's, corrected by a fit to HSE06's own levels at 34 k-points. Near the edges the fit misses a point that is left out of it by about 3 meV, on average.", "The bands have a gap of 1.27 eV, against a gap of 1.00 eV in r²SCAN with spin–orbit coupling.", "The sums count the calculated bands' states within 1.2 eV of the band edges, with BoltzTraP2's limit on the Fermi function's argument (fd._FD_XMAX) set to 60. For the second set, our script finds the mean squared velocity at each energy in bins of 0.005 meV, on up to eight randomly shifted k-meshes.", "BoltzTraP2 interpolated the bands from 229 k-points that symmetry leaves distinct, and misses further points near the edges by about 4 meV. The crystal's lattice planes lie up to 35.0 Å apart, so each k-point near a band edge was put on a line of 16 across the zone, at right angles to those planes. As a check, the sums were repeated with lines of half as many, and with a Fourier series that is smoother from one line to the next, each time with other random shifts. That changes the given tables of Seebeck coefficients and conductivities by 5% or less, with a coefficient's size taken as at least 86 μV/K and at most 500. Any that it changes by over 5%, or doesn't give, is null, as is an axis's coefficient wherever its conductivity is. So is any mass or power factor that rests on one, or itself changes by over 10%, or whose best doping isn't settled. A Seebeck mass is also null where the coefficient is under 10 μV/K in size.", "The undoped values hang on the gap, and the coefficient above all on the assumption that electrons and holes have the same relaxation time. At 600 and 900 K they hold only for a perfect crystal, since a real one's defects can outnumber so few carriers. At 300 K so few carriers cross the gap that they aren't given."]}, "run_times": {"this_property": ["r²SCAN single point, 2 runs (16 atoms): 15 s (36 k-points) and 34 s (162 k-points) on 4 vCPUs (AMD EPYC).", "r²SCAN single point with band energies (16 atoms, 36 k-points, bands at 33 k-points): 12 s on 16 vCPUs (AMD EPYC).", "r²SCAN single point with band energies (16 atoms, 36 k-points, bands at 12 k-points): 22 s on 4 vCPUs (AMD EPYC).", "r²SCAN+SOC single point with band energies, 4 runs (16 atoms, 36 k-points): from 30 s (bands at 4 k-points) to 2.4 min (bands at 74 k-points) on 16 vCPUs (Intel Xeon), summing to 4.4 min.", "Gaussian-process model of a hybrid's correction to the bands, 3 runs: 2 s each on 4 vCPUs (AMD EPYC), summing to 6 s.", "HSE06+SOC single point with band energies, 5 runs (16 atoms, 16 k-points, bands at 6 k-points, light settings): 2.8 to 8.1 min each on 32 vCPUs, summing to 29 min.", "r²SCAN+SOC single point with band energies, 2 runs (16 atoms, 36 k-points, bands at 82 k-points): 5.1 to 7.2 min each on 16 vCPUs (Intel Xeon).", "BoltzTraP2, band interpolation and Boltzmann transport, 3 runs (16 atoms, 30 bands): from 23 s (129 irreducible k-points) to 1.9 min (229 irreducible k-points) on 4 vCPUs (Intel Xeon), summing to 3.9 min.", "Together these used 20 vCPU-hours."]}}